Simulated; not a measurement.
{"formula": "TiPd2Pt3", "space_group": "Cmmm", "property": "electric field gradients and quadrupole couplings", "method": {"name": "r²SCAN", "program": "our DFT code", "known_error": "These runs use's own PAW data, which differ from the ground state's."}, "notes": ["The gradients are for atoms at rest. Vzz is the tensor's principal value of largest size. A coupling is the size of eQVzz/h, for the isotope's tabulated quadrupole moment Q (Stone, IAEA, INDC(NDS)-0833, 2021). A site's number counts its element's sites in the structure's order.", "Spin–orbit coupling is left out, which can move the gradients at and beside Pt. In our tests it moved some heavy elements' by next to nothing, and Bi's in Bi₂Se₃ by over half."], "caution": "Some of these results are doubtful; see the notes after them.", "structure": {"cell": {"a": 3.901, "b": 11.664, "c": 3.955}, "sites": [["Ti", "2a", 0, 0, 0], ["Pd", "4i", 0, 0.3387, 0], ["Pt", "2c", 0.5, 0, 0.5], ["Pt", "4j", 0, 0.164, 0.5]], "relaxed_in": "r²SCAN", "starting_structure": "a guess, made by putting other elements into another crystal's structure, and relaxing or resizing it with learned potentials"}, "values": {"sites": {"Ti": {"Vzz_1e21_V_per_m2": 1.0, "asymmetry": 0.43, "isotope": "49Ti", "quadrupole_coupling_size_MHz": 5.97, "highest_NQR_line_MHz": 1.25}, "Pd": {"Vzz_1e21_V_per_m2": -4.41, "asymmetry": 0.08, "isotope": "105Pd", "quadrupole_coupling_size_MHz": 70.4, "highest_NQR_line_MHz": 21.1}, "Pt1": {"Vzz_1e21_V_per_m2": -15.1, "asymmetry": 0.01, "Vzz_axis": "along b"}, "Pt2": {"Vzz_1e21_V_per_m2": -7.05, "asymmetry": 0.07, "Vzz_axis": "along a"}}}, "ground_state": {"method": "r²SCAN", "program": "our DFT code", "energy_above_hull_meV_per_atom": 0, "magnetic_order": "none"}, "notes_on_the_results": {"notes": ["By Löwdin's projections in our DFT code, Pt1's d orbitals hold 8.97 electrons, and dxy + dx²−y² − (dxz + dyz)/2 − dz² is −0.03, with z along the axis of Vzz; Pt2's d orbitals hold 8.99 electrons, and dxy + dx²−y² − (dxz + dyz)/2 − dz² is +0.01, with z along the axis of Vzz. These counts move charge from anions to cations, so they compare only between sites with like neighbours, and to about 0.03 electron. A positive imbalance makes Vzz more positive, but uneven p orbitals, which aren't counted, often outweigh it.", "The gradient at Pd, Pt1 and Pt2 is what is left of large parts that cancel. In our repeats of gradients over 0.3 × 10²¹ V/m² that passed our other checks, our DFT code's and VASP's sizes differed by over a quarter at 3 of 36 sites of Pd.", "At Ti and Pd, a coarser mesh of k-points may change the gradient by up to a quarter, or by 0.04 × 10²¹ V/m² where it is small.", "We haven't compared a gradient at Pt1 and Pt2 with measurement, so the known error doesn't cover it."]}, "run_times": {"this_property": ["Our DFT code, r²SCAN single point with electric field gradients (6 atoms, 4,200 k-points): 2.1 min on 4 vCPUs (Intel Xeon).", "Our DFT code, r²SCAN single point with electric field gradients on a coarser k-mesh as a check (6 atoms, 2,112 k-points): 28 s on 4 vCPUs (Intel Xeon).", "Our DFT code, r²SCAN single point (6 atoms, 972 k-points): 22 s on 4 vCPUs (AMD EPYC).", "Together these used 12 vCPU-minutes."]}}